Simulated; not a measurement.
{"formula": "La2Zn3Si6", "space_group": "Cmcm", "property": "relaxed structure and formation energy", "method": {"name": "r²SCAN", "program": "dft", "known_error": "On alloys and other crystals with few anions or none in our tests, it missed measured formation enthalpies by 0.05 eV per atom and volumes by 1.5% on average. Its competing phases and elements may have used any of our builds. Put on one zero, their energies agreed within 0.13 meV per atom in nine of ten, but about one magnetic run in fifty ended in another state."}, "notes": ["A learned potential took the relaxation's first steps, and DFT finished it. No distortion of lower symmetry was looked for, except any that an order of spins or orbitals brings, so the crystal may be unstable against one.", "The hull is built from a list of measured and predicted phases of these elements, in the same method. Most of those were relaxed by a learned potential and then loosely by DFT, which in a few left the potential's cell as it was.", "The states at the Fermi level are averaged over about 0.1 eV.", "A label such as La1 counts that element's sites, in the structure's order.", "The formation energy is relative to double hcp La, hcp Zn and diamond Si.", "Our list of phases has no other structure of this formula, so none was compared."], "values": {"formation_energy_eV_per_atom": -0.396, "energy_above_hull_meV_per_atom": 46, "cohesive_energy_eV_per_atom": 4.06, "band_gap_eV": 0.0, "states_at_fermi_level_per_eV_per_atom": 0.24, "unenhanced_sommerfeld_coefficient_mJ_per_K2_per_mol_of_atoms": 0.57, "density_g_per_cm3": 5.03, "volume_Å3_per_atom": 19.26, "magnetic_order": "none", "dimensions_of_bonding": 3, "is_polar": false, "nearest_neighbours_Å": {"Si–Si": 2.36, "Zn–Si": 2.55, "La–Si": 3.14}, "neighbours": {"La1 and La2": "8 Si at 3.14 to 3.19 Å and 6 Zn at 3.24 to 3.37 Å", "Zn1": "5 Si (1 at 2.58 and 4 at 2.63 Å) and 4 La (2 at 3.24 and 2 at 3.25 Å)", "Zn2": "4 Si (2 at 2.55 and 2 at 2.56 Å), 4 Zn (1 at 2.88, 2 at 2.93 and 1 at 2.99 Å) and 4 La (2 at 3.34 and 2 at 3.37 Å)", "Si1": "5 Zn (4 at 2.55 and 1 at 2.58 Å) and 4 La at 3.17 Å", "Si2": "4 Zn at 2.56 Å and 4 La at 3.14 Å", "Si3": "3 Si (1 at 2.36, 1 at 2.42 and 1 at 2.43 Å), 1 Zn at 2.63 Å and 2 La at 3.18 and 3.19 Å"}, "lowest_mixture_of_other_formulas": [{"formula": "La2Zn6Si3", "space_group": "P-62m", "share_of_atoms": 0.357, "formation_energy_eV_per_atom": -0.476, "structure_is_by_analogy": true}, {"formula": "La3Zn2Si4", "space_group": "C2/m", "share_of_atoms": 0.351, "formation_energy_eV_per_atom": -0.773, "structure_is_from": "Alexandria"}, {"formula": "Si", "share_of_atoms": 0.292}], "energy_above_that_mixture_meV_per_atom": 46}, "structure": {"cell": {"a": 5.87, "b": 24.631, "c": 5.863}, "sites": [["La", "4c", 0, 0.1071, 0.25], ["La", "4c", 0, 0.3926, 0.25], ["Zn", "4c", 0, 0.6636, 0.25], ["Zn", "8e", 0.2452, 0, 0], ["Si", "4c", 0, 0.5589, 0.25], ["Si", "4c", 0, 0.9381, 0.25], ["Si", "16h", 0.2066, 0.2043, 0.5434]], "relaxed_in": "r²SCAN", "before_relaxation": {"source": "a guess, made by putting other elements into another crystal's structure, and relaxing or resizing it with learned potentials", "space_group": "Cmcm", "cell": {"a": 5.884, "b": 24.484, "c": 5.882}, "sites": [["La", "4c", 0, 0.1065, 0.25], ["La", "4c", 0, 0.3932, 0.25], ["Zn", "4c", 0, 0.6629, 0.25], ["Zn", "8e", 0.2479, 0, 0], ["Si", "4c", 0, 0.5586, 0.25], ["Si", "4c", 0, 0.9402, 0.25], ["Si", "16h", 0.2067, 0.2042, 0.5434]]}}, "notes_on_the_results": {"notes": ["The relaxed crystal is itself among the listed phases, one built by analogy with a form of La₂Zn₃Ge₆.", "No lower state came from starting with parallel spins."]}, "run_times": {"relaxation_and_ground_state": ["The learned potential PET-MAD, first guess at the structure, which DFT may not use (22 atoms): 14 s on 4 vCPUs (AMD EPYC).", "r²SCAN single point, 2 runs (22 atoms): 17 s (80 k-points, light settings) and 21 s (20 k-points, spin-polarised) on 4 vCPUs (AMD EPYC).", "r²SCAN single point, 3 runs (22 atoms): from 10 s to 12 s (both of those: 80 k-points, spin-polarised, light settings) on 16 vCPUs (AMD EPYC), summing to 34 s.", "r²SCAN relaxation (22 atoms, 100 k-points, 5 steps): 15 s on 16 vCPUs (AMD EPYC).", "r²SCAN single point with band energies (22 atoms, 100 k-points, bands at 102 k-points): 19 s on 16 vCPUs (AMD EPYC).", "Together these used 22 vCPU-minutes."]}}